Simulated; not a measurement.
{"formula": "RbNaPb2As2", "space_group": "P3m1", "property": "effective masses", "method": {"name": "r²SCAN+rVV10 without spin–orbit coupling or phonons, as the bare bands' conductivity masses, averaged over each edge's carriers at 300 K", "program": "The DFT code and BoltzTraP2 26.3.1"}, "notes": ["A carrier's mass is the harmonic mean over directions.", "The distance to the next band is the least at one k-point, among the states within 0.1 eV of the edge.", "Spin–orbit coupling on its heavy atoms can change the masses markedly.", "Coordinates of k are in the reciprocal axes of the conventional cell.", "The remaining notes are on the crystal's structure and ground state.", "The ground state's two gaps alone don't show whether spin–orbit coupling has inverted the bands.", "Without spin–orbit coupling, the gap in r²SCAN+rVV10 of a compound of Pb, Bi or Po can be far wider than the real one, as it is in PbTe and Bi₂Te₃.", "With spin–orbit coupling a gap in r²SCAN+rVV10 is usually too narrow, unless the bands are inverted, so it needn't be nearer the real one than the gap without."], "caution": "Some of these results are doubtful; see the notes after them.", "structure": {"cell": {"a": 4.255, "c": 11.932}, "sites": [["Rb", "1a", 0, 0, 0], ["Na", "1b", "1/3", "2/3", 0.4957], ["Pb", "1c", "2/3", "1/3", 0.3029], ["Pb", "1c", "2/3", "1/3", 0.7532], ["As", "1a", 0, 0, 0.6367], ["As", "1b", "1/3", "2/3", 0.1887]], "relaxed_in": "r²SCAN+rVV10", "starting_structure": "a calculated one from the Open Quantum Materials Database"}, "values": {"electron_mass_mₑ": 0.27, "electron_masses_by_direction_mₑ": {"in the ab plane": 0.23, "along c": 0.47}, "electron_density_of_states_mass_mₑ": 0.41, "effective_density_of_conduction_states_at_300_K_per_cm3": 6.6e+18, "conduction_bottom_at": "Γ", "distance_to_the_next_conduction_band_eV": 0.52, "hole_mass_mₑ": 0.41, "hole_masses_by_direction_mₑ": {"in the ab plane": 0.58, "along c": 0.26}, "hole_density_of_states_mass_mₑ": 1.4, "effective_density_of_valence_states_at_300_K_per_cm3": 4.3e+19, "valence_top_at": "near k = (0.06, 0.05, 0.01)", "distance_to_the_next_valence_band_eV": 0.64}, "ground_state": {"method": "r²SCAN+rVV10", "program": "dft", "energy_above_hull_meV_per_atom": 3, "magnetic_order": "none"}, "notes_on_the_results": {"notes": ["Spin–orbit coupling may invert these bands, which would make these masses false."], "on_the_method": {"known_error": "Spin–orbit coupling takes much of this crystal's gap, so these masses can be far off, which our tests don't cover."}}, "run_times": {"this_property": ["r²SCAN+rVV10 single point with band energies, 2 runs (6 atoms, 144 k-points): 14 s (bands at 1 k-point) and 29 s (bands at 50 k-points) on 4 vCPUs (Intel Xeon).", "r²SCAN+rVV10 single point with band energies, 5 runs (6 atoms, 144 k-points): from 11 s (bands at 175 k-points) to 22 s (bands at 147 k-points) on 16 vCPUs (Intel Xeon), summing to 76 s.", "BoltzTraP2, band interpolation and Boltzmann transport (6 atoms, 2 bands, 582 irreducible k-points): 38 s on 4 vCPUs (AMD EPYC).", "Together these used 26 vCPU-minutes."]}}